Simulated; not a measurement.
{"formula": "Ho2Cu2In", "space_group": "P4/mbm", "property": "plasma frequency and Fermi velocity", "method": {"name": "r²SCAN", "program": "Our DFT code and BoltzTraP2 26.3.1", "known_error": "In our tests on 28 metals, its plasma frequencies missed the measured ones by 13% in the median and were mostly too high, most of all in the magnets Fe and FeSn, at 1.7 and 2.6 times the measured."}, "notes": ["BoltzTraP2 interpolated the bands from 1700 irreducible k-points. The sums over the Fermi surface are at 300 K, without spin–orbit coupling. The plasma frequency is Drude's, unscreened. All electrons are taken to have one mean free path λ, which isn't calculated. Correlations that make electrons heavier are left out.", "The remaining notes are on the crystal's structure and ground state.", "Ho is calculated as trivalent, with its 4f electrons held in the core, so their moment and levels are left out. Its PAW file is pslibrary's, regenerated with an added f projector that was set by agreement with VASP."], "values": {"plasma_frequency_eV": 3.92, "rms_fermi_velocity_1e5_m_per_s": 3.94, "resistivity_times_mean_free_path_1e-16_ohm_m2": 13.8, "lowest_plasma_frequency_eV": 3.23, "highest_plasma_frequency_eV": 5.01, "resistivity_times_mean_free_path_along_best_axis_1e-16_ohm_m2": 9.39, "resistivity_times_mean_free_path_along_worst_axis_1e-16_ohm_m2": 17.9}, "structure": {"cell": {"a": 7.451, "c": 3.692}, "sites": [["Ho", "4g", 0.1721, 0.6721, 0], ["Cu", "4h", 0.3799, 0.8799, 0.5], ["In", "2b", 0, 0, 0.5]], "relaxed_in": "r²SCAN", "starting_structure": "a calculated one from the Open Quantum Materials Database"}, "ground_state": {"method": "r²SCAN", "program": "our DFT code", "energy_above_hull_meV_per_atom": 0, "magnetic_order_without_4f_moments": "none"}, "notes_on_the_results": {"notes": ["The plasma frequency is 3.23 eV in the ab plane and 5.01 along c, with a root mean square of 3.92. On their own k-mesh, these sums have 0.77 states per eV and atom at the Fermi level.", "The resistivity times λ is 17.9 × 10⁻¹⁶ Ω m² in the ab plane and 9.39 along c, with a harmonic mean of 13.8."]}, "run_times": {"this_property": ["Our DFT code, r²SCAN single point with band energies (10 atoms, 216 k-points, bands at 48 k-points): 20 s on 4 vCPUs (AMD EPYC).", "Our DFT code, r²SCAN single point with band energies, 9 runs (10 atoms, 216 k-points): from 11 s (bands at 117 k-points) to 29 s (bands at 850 k-points) on 16 vCPUs, summing to 3.0 min.", "BoltzTraP2, band interpolation and Boltzmann transport, 5 runs (10 atoms, 8 bands): from 4 s (48 irreducible k-points) to 22 s (1,700 irreducible k-points) on 4 vCPUs (Intel Xeon), summing to 46 s.", "Together these used 52 vCPU-minutes."]}}